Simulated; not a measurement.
{"series": "Capture at the (+1/0) level of Fe on a group-IV site, in several hosts", "what_changes": "the host", "about": "These values are gathered from the members' own records, and the series may have further members that aren't given here. A pair of members is compared in the methods that have both. The methods disagree on it if two put it in opposite orders, each by more than any stated margin, and it's otherwise too close to tell if one is within that margin. Signs are counted likewise. A percentage is null where the mean size is within the margin. Agreement between methods doesn't show that they're right.", "quantities": [{"quantity": "the level above the valence band, in eV", "methods_and_checks": ["DFT, in supercells of 120 to 224 sites, with the screened hybrid HSE06, r²SCAN with 1/ε∞ of exact exchange (DD-r²SCAN), the middle-range hybrid HISS and plain r²SCAN. Each has its own band edges and its own curves, along the line between the two charges' minima. A small v is a vacancy. HSE06's levels passed their lab check, missing 55 measured ones, mostly in Si, Ge and GaN, by 0.13 eV on average (10% of the gap), while HISS's and r²SCAN's failed it. HSE06's differences within a host missed by 0.14 eV, nearly their own mean size, its only three in oxides were about 0.4 eV too shallow, and no gate oxide or silicon nitride was checked."], "members": [{"member": "Fe_Si in silicon", "note": "Its own record has further notes.", "DD-r²SCAN": 0.13, "r²SCAN": 0.06}, {"member": "Fe_Si in 3C-SiC", "note": "Its own record has further notes.", "HSE06": 0.55, "DD-r²SCAN": 0.69, "HISS": 0.62, "r²SCAN": 0.5}, {"member": "Fe_Si in 4H-SiC", "note": "It lies on the hexagonal site of Si. Its own record has further notes.", "HSE06": 0.47, "DD-r²SCAN": 0.6, "HISS": 0.53, "r²SCAN": 0.41}, {"member": "Fe_C in diamond", "note": "It's outside the gap in r²SCAN.", "HSE06": 0.38, "DD-r²SCAN": 0.52, "HISS": 0.63, "r²SCAN": -0.05}]}, {"quantity": "the mean of the two charges' relaxation energies, in eV", "methods_and_checks": ["DFT, in supercells of 120 to 224 sites, with the screened hybrid HSE06, r²SCAN with 1/ε∞ of exact exchange (DD-r²SCAN), the middle-range hybrid HISS and plain r²SCAN. Each has its own band edges and its own curves, along the line between the two charges' minima. A small v is a vacancy. These missed their lab check: 20 in HSE06, mostly in GaN, were too large by 0.17 eV on average (53% of their mean), as an offset and not a factor, though changes within a host were good to 28%."], "members": [{"member": "Fe_Si in silicon", "note": "Its own record has further notes.", "HSE06": 0.07, "DD-r²SCAN": 0.07, "HISS": 0.09, "r²SCAN": 0.04}, {"member": "Fe_Si in 3C-SiC", "note": "Its own record has further notes.", "HSE06": 0.29, "DD-r²SCAN": 0.29, "HISS": 0.32, "r²SCAN": 0.28}, {"member": "Fe_Si in 4H-SiC", "note": "It lies on the hexagonal site of Si. Its own record has further notes.", "HSE06": 0.29, "DD-r²SCAN": 0.29, "HISS": 0.32, "r²SCAN": 0.28}, {"member": "Fe_C in diamond", "HSE06": 0.06, "DD-r²SCAN": 0.07, "HISS": 0.06, "r²SCAN": 0.07}], "agreement": {"margin": 0.03, "all methods": {"on_each_member's_sign": {"agree": 4, "disagree": 0}, "on_each_pair's_order": {"agree": 4, "disagree": 0, "too_close_to_tell": 2}}, "DD-r²SCAN against HSE06": {"on_each_member's_sign": {"agree": 4, "disagree": 0}, "on_each_pair's_order": {"agree": 4, "disagree": 0, "too_close_to_tell": 2}, "mean_difference": 0.0025, "mean_absolute_difference_as_percent_of_the_mean_size": 1.4, "mean_absolute_difference_in_changes_between_members_as_percent_of_their_mean_size": 3.3}, "HISS against HSE06": {"on_each_member's_sign": {"agree": 4, "disagree": 0}, "on_each_pair's_order": {"agree": 4, "disagree": 0, "too_close_to_tell": 2}, "mean_absolute_difference_as_percent_of_the_mean_size": 11.3, "mean_absolute_difference_in_changes_between_members_as_percent_of_their_mean_size": 11.0}, "r²SCAN against HSE06": {"on_each_member's_sign": {"agree": 4, "disagree": 0}, "on_each_pair's_order": {"agree": 4, "disagree": 0, "too_close_to_tell": 2}, "mean_difference": -0.01, "mean_absolute_difference_as_percent_of_the_mean_size": 8.5, "mean_absolute_difference_in_changes_between_members_as_percent_of_their_mean_size": 13.2}}}, {"quantity": "the classical barrier to capturing a hole, in eV, where the level is in the gap and the curves give one under 2.5", "methods_and_checks": ["DFT, in supercells of 120 to 224 sites, with the screened hybrid HSE06, r²SCAN with 1/ε∞ of exact exchange (DD-r²SCAN), the middle-range hybrid HISS and plain r²SCAN. Each has its own band edges and its own curves, along the line between the two charges' minima. A small v is a vacancy. These missed their lab check: half of 16 in HSE06 were 0.12 to 2.3 eV where the measured activation energy is under 0.09, so a high one doesn't show that the real capture is slow."], "members": [{"member": "Fe_Si in silicon", "note": "Its own record has further notes. HSE06's, DD-r²SCAN's and HISS's rest on an extended curve.", "HSE06": 0.01, "DD-r²SCAN": 0.03, "r²SCAN": 0.01}, {"member": "Fe_Si in 3C-SiC", "note": "Its own record has further notes. HSE06's, DD-r²SCAN's, HISS's and r²SCAN's rest on an extended curve.", "HSE06": 0.08, "r²SCAN": 0.08}, {"member": "Fe_Si in 4H-SiC", "note": "It lies on the hexagonal site of Si. Its own record has further notes. HSE06's, DD-r²SCAN's, HISS's and r²SCAN's rest on an extended curve.", "HSE06": 0.04, "HISS": 0.05, "r²SCAN": 0.03}, {"member": "Fe_C in diamond", "note": "HISS's rests on an extended curve."}]}]}